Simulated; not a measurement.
{"formula": "Al2O3", "space_group": "P2_1/c", "property": "effective masses", "method": {"name": "r²SCAN without spin–orbit coupling or phonons, as the bare bands' conductivity masses, averaged over each edge's carriers at 300 K", "program": "The DFT code and BoltzTraP2 26.3.1", "known_error": "We have no test on bands as narrow as its holes', whose masses depend strongly on the functional, and whose real carriers often hop as small polarons, while in our tests the electrons' masses of 12 semiconductors were 8% off HSE06's."}, "notes": ["A carrier's mass is the harmonic mean over directions.", "The distance to the next band is the least at one k-point, among the states within 0.1 eV of the edge.", "Coordinates of k are in the reciprocal axes of the conventional cell.", "The remaining notes are on the crystal's structure and ground state.", "The gap in r²SCAN is typically 20 to 30% too narrow, by our tests."], "values": {"electron_mass_mₑ": 0.4, "electron_masses_by_direction_mₑ": {"at 21° from a": 0.38, "along [101]": 0.4, "along b": 0.41}, "electron_density_of_states_mass_mₑ": 0.39, "effective_density_of_conduction_states_at_300_K_per_cm3": 6.1e+18, "conduction_bottom_at": "Γ", "distance_to_the_next_conduction_band_eV": 1.16, "hole_mass_mₑ": 3.4, "hole_masses_by_direction_mₑ": {"along b": 2.7, "at 2° from a": 2.9, "at 2° from the normal to the ab plane": 5.8}, "hole_density_of_states_mass_mₑ": 8.2, "effective_density_of_valence_states_at_300_K_per_cm3": 5.9e+20, "valence_top_at": "near k = (0.09, 0, 0.44)", "distance_to_the_next_valence_band_eV": 0.0}, "structure": {"cell": {"a": 3.157, "b": 12.043, "c": 5.207, "beta": 105.53}, "sites": [["Al", "4e", 0.0793, 0.166, 0.1564], ["Al", "4e", 0.3185, 0.067, 0.6767], ["O", "4e", 0.094, 0.1943, 0.5038], ["O", "4e", 0.1728, 0.0078, 0.3095], ["O", "4e", 0.4828, 0.6266, 0.4957]], "relaxed_in": "r²SCAN", "starting_structure": "a calculated one from the Alexandria database"}, "ground_state": {"method": "r²SCAN", "program": "dft", "energy_above_hull_meV_per_atom": 93, "magnetic_order": "none"}, "notes_on_the_results": {"notes": ["The valence band comes within 0.02 eV of its top at Γ too.", "The remaining notes are on the crystal's structure and ground state.", "The crystal lies 93 meV per atom above another structure of this formula, a measured one (COD 2300448) in space group R-3c."]}, "run_times": {"this_property": ["r²SCAN single point with band energies, 5 runs (20 atoms, 48 k-points): from 8 s (bands at 104 k-points) to 11 s (bands at 320 k-points) on 16 vCPUs (AMD EPYC), summing to 48 s.", "r²SCAN single point with band energies (20 atoms, 48 k-points, bands at 1 k-point): 9 s on 4 vCPUs (AMD EPYC).", "BoltzTraP2, band interpolation and Boltzmann transport (20 atoms, 6 bands, 611 irreducible k-points): 10 s on 4 vCPUs (Intel Xeon).", "Together these used 14 vCPU-minutes."]}}